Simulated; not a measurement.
{"formula": "Na4IrSbO6", "space_group": "C2", "property": "spin–orbit splittings at the band edges", "method": {"name": "r²SCAN with spin–orbit coupling", "program": "dft", "known_error": "In our tests on 11 semiconductors with no atom heavier than tellurium, r²SCAN's split-off energies were typically 5% under the measured ones (in Carrier and Wei, arXiv:cond-mat/0403409), while its gaps are usually too narrow, and its spin splittings have had only one test against measurement (Sakano et al., arXiv:1205.3005)."}, "notes": ["The bands, and so the gap, were made self-consistent with spin–orbit coupling, with no atom moved.", "Coordinates of k are in the reciprocal axes of the conventional cell.", "The remaining notes are on the crystal's structure and ground state.", "In our tests on compounds of Rh, Ir, Pd, Pt or Au with oxygen or a halogen, the gap in r²SCAN was typically 30 to 50% narrower than HSE06's, which may itself be too wide.", "With spin–orbit coupling a gap in r²SCAN is usually too narrow, so it needn't be nearer the real one than the gap without."], "caution": "Some of these results are doubtful; see the notes after them.", "structure": {"cell": {"a": 5.471, "b": 9.469, "c": 5.618, "beta": 109.06}, "sites": [["Na", "2a", 0, 0, 0], ["Na", "2a", 0, 0.3179, 0], ["Na", "2a", 0, 0.6726, 0], ["Na", "2b", 0, 0.161, 0.5], ["Ir", "2b", 0, 0.8286, 0.5], ["Sb", "2b", 0, 0.4946, 0.5], ["O", "4c", 0.2068, 0.6564, 0.7096], ["O", "4c", 0.2394, 0.4817, 0.2908], ["O", "4c", 0.2447, 0.3461, 0.7091]], "relaxed_in": "r²SCAN", "starting_structure": "a calculated one from the Open Quantum Materials Database"}, "values": {"r²SCAN_gap_without_the_coupling_eV": 1.78, "r²SCAN_gap_with_the_coupling_eV": 1.52, "valence_top_at": "near k = (0.67, 0, −0.08)", "conduction_bottom_at": "Γ", "valence_spin_splitting_meV": 190, "conduction_spin_splitting_meV": 0, "conduction_spin_splitting_coefficient_α_eV_Å": "under 0.05"}, "ground_state": {"method": "r²SCAN", "program": "dft", "energy_above_hull_meV_per_atom": 2, "magnetic_order": "none"}, "notes_on_the_results": {"notes": ["Without the coupling, the valence edge at the zone-boundary point k = (0, 1, 0) has three levels within 557 meV. With it, the second pair of levels there lies 520 meV lower than the first, and the third 914 meV lower. The closest fit to one threefold level has a split-off energy of 603 meV, with the reverse of the coupling's sign in p orbitals. That doesn't count as a value, since levels so far apart may be unrelated, and fit by chance.", "Without the coupling, the conduction edge isn't a threefold level that lies clear of the other bands, so it gets no split-off energy.", "Spins at the valence edge: the band's two branches lie 187 meV apart, with their spins roughly along [1 0 3]. The edge is a valley away from the k-points at which time reversal makes them meet, so it has no linear coefficient. Of such points the band comes nearest to the edge at the zone-boundary point k = (0.5, 0.5, 0), 71 meV lower, near which its branches part by 2αk, with α of 0.38 eV Å roughly along [1 −3 −1], 0.25 roughly along [3 1 0], and 0.07 at right angles to both.", "Spins at the conduction edge: the band's two branches lie within 1 meV of each other. Near Γ they have no splitting that is linear in k, or one with a coefficient under 0.05 eV Å. The fit gives about 0.019, which is too small to be resolved here."]}, "run_times": {"this_property": ["r²SCAN+SOC single point with band energies (12 atoms, 80 k-points, with a search for the band edges over many further k-points): 12 s on 16 vCPUs (AMD EPYC)."]}}